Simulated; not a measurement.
{"formula": "HfNb3", "space_group": "Cmcm", "property": "plasma frequency and Fermi velocity", "method": {"name": "r²SCAN", "program": "The DFT code and BoltzTraP2 26.3.1", "known_error": "In our tests on 28 metals, its plasma frequencies missed the measured ones by 13% in the median and were mostly too high, most of all in the magnets Fe and FeSn, at 1.7 and 2.6 times the measured."}, "notes": ["BoltzTraP2 interpolated the bands from 1500 irreducible k-points. The sums over the Fermi surface are at 300 K, without spin–orbit coupling. The plasma frequency is Drude's, unscreened. All electrons are taken to have one mean free path λ, which isn't calculated. Correlations that make electrons heavier are left out."], "structure": {"cell": {"a": 6.805, "b": 9.607, "c": 4.655}, "sites": [["Hf", "4c", 0, 0.1143, 0.25], ["Nb", "4c", 0, 0.6308, 0.25], ["Nb", "8g", 0.2281, 0.3762, 0.25]], "relaxed_in": "r²SCAN", "starting_structure": "a calculated one from the Alexandria database"}, "values": {"plasma_frequency_eV": 5.1, "rms_fermi_velocity_1e5_m_per_s": 3.9, "resistivity_times_mean_free_path_1e-16_ohm_m2": 8.2, "lowest_plasma_frequency_eV": 4.84, "highest_plasma_frequency_eV": 5.27, "resistivity_times_mean_free_path_along_best_axis_1e-16_ohm_m2": 7.65, "resistivity_times_mean_free_path_along_worst_axis_1e-16_ohm_m2": 8.55}, "ground_state": {"method": "r²SCAN", "program": "dft", "energy_above_hull_meV_per_atom": 57, "magnetic_order": "none"}, "notes_on_the_results": {"notes": ["The plasma frequency is 5.27 eV along a, 5.17 along c and 4.84 along b, with a root mean square of 5.10. On their own k-mesh, these sums have 1.24 states per eV and atom at the Fermi level.", "The resistivity times λ is 7.65 × 10⁻¹⁶ Ω m² along a, 8.44 along b and 8.55 along c, with a harmonic mean of 8.20."]}, "run_times": {"this_property": ["r²SCAN single point with band energies (8 atoms, 288 k-points, bands at 96 k-points): 14 s on 4 vCPUs (AMD EPYC).", "r²SCAN single point with band energies, 6 runs (8 atoms, 288 k-points): from 10 s (bands at 234 k-points) to 38 s (bands at 320 k-points) on 16 vCPUs, summing to 1.9 min.", "BoltzTraP2, band interpolation and Boltzmann transport, 4 runs (8 atoms, 10 bands): from 5 s (234 irreducible k-points) to 17 s (1,500 irreducible k-points) on 4 vCPUs (AMD EPYC), summing to 39 s.", "Together these used 33 vCPU-minutes."]}}